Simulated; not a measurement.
{"formula": "Ba6MgZn5", "space_group": "Cmmm", "property": "optical response and colour of a metal", "method": {"name": "r²SCAN", "program": "dft", "known_error": "In our tests on 21 metals, its reflectance near 633 nm missed the measured one by 4 percentage points in the median, but by 19 to 28 in copper, TiN and AuAl₂, and in an earlier test by 38 in VN."}, "notes": ["The spectrum is that of independent particles, without local fields or spin–orbit coupling. The free electrons' damping isn't calculated, but taken as 0.1 eV. The transitions between bands are smeared by 0.1 eV, and their lifetimes, which would smooth peaks and dips, are left out.", "A reflectance is a flat surface's at normal incidence, and the colour is that of its mirror reflection in daylight. They and ε are means over polarisations. The film is free-standing and has that mean ε, and the sunlight is AM1.5G. The sphere is far smaller than the wavelength, and a value for a range is a mean over photon energy. The dip is the lowest clear local minimum from 390 to 750 nm, and its place is only rough.", "The lowest plasmon is taken as the first energy at which ε₁ rises through zero with an ε₂ under 2, or under 5 if that zero is sharp. The strongest peak of energy loss can lie far higher. Over 8 eV ε₁ often grazes zero, so the plasmon can be many eV wide, and another zero could have counted. Its energy hasn't been tested against measurement."], "structure": {"cell": {"a": 5.802, "b": 17.478, "c": 8.305}, "sites": [["Ba", "4k", 0, 0, 0.2656], ["Ba", "8n", 0, 0.3286, 0.2542], ["Mg", "2b", 0.5, 0, 0], ["Zn", "2c", 0.5, 0, 0.5], ["Zn", "4i", 0, 0.155, 0], ["Zn", "4j", 0, 0.1666, 0.5]], "relaxed_in": "r²SCAN", "starting_structure": "a calculated one from the Alexandria database"}, "values": {"unscreened_plasma_energy_of_free_electrons_eV": 3.91, "least_unscreened_plasma_energy_over_polarisations_eV": 3.72, "polarisation_of_plasmon_and_onset": "none, as they are those of the mean ε", "lowest_plasmon_eV": 8.26, "interband_onset_eV": null, "reflectance_percent": {"450 nm": 62, "550 nm": 60, "633 nm": 50, "650 nm": 49}, "permittivity_at_633_nm": {"ε1": -2.1, "ε2": 13}, "dip_in_reflectance": {"wavelength_nm": 660, "reflectance_percent": 49}, "interband_ε2": {"0.5 eV": 40, "0.75 eV": 30, "1 eV": 25, "1.25 eV": 16, "1.5 eV": 9.8, "2 eV": 13, "3 eV": 3.9, "5 eV": 2.4}, "plasmonic_quality_−ε1/ε2_at_633_nm": 0.16, "colour_CIELAB": {"L*": 81, "a*": -7, "b*": -3, "C*": 7}, "sunlight_absorbed_by_an_opaque_piece_percent": 37, "daylight_through_a_10_nm_film_percent": 33, "width_of_hyperbolic_range_eV": 0.0, "absorption_of_a_small_sphere_in_water_um2_per_um3": {"400 to 700 nm": 35, "700 to 1350 nm": 8.9}, "mean_interband_ε2_from_800_to_2500_nm": 23}, "ground_state": {"method": "r²SCAN", "program": "dft", "energy_above_hull_meV_per_atom": 42, "magnetic_order": "none"}, "notes_on_the_results": {"notes": ["The free electrons' plasma energy is 3.91 eV (4.1 along a, 3.9 along b and 3.7 along c). The mean ε₁ first rises through zero at 3.54 eV, but with an ε₂ of 3.2 that is too damped to count as a plasmon. With such a loss a zero counts only if its width is under a fifth of its energy, and this one's width is 0.76 eV. The lowest zero that is sharp, or has little loss, is the plasmon at 8.26 eV. By axis, the lowest plasmons are: none under 8 eV (a zero at 3.56 eV is too damped) along a, 3.53 eV along b and none under 8 eV (a zero at 3.52 eV is too damped) along c.", "Up to 8 eV, the mean ε₂ of the transitions between bands has local peaks of 14 at 2.1 eV and 6.4 at 4.0 eV. It is already over 1 at 0.3 eV, the lowest energy that is looked at, so no onset is given. A clear window, in which it stays under 1 just above the plasmon, is looked for only where the plasmon lies under 5 eV.", "Between 0.5 and 5 eV, a small sphere of it in water absorbs with its most prominent peak at 3.28 eV, where its cross-section for each volume is 106 μm² per μm³ and ε is −2.4 + 2.7i. By 5 eV that cross-section has risen further, to 186. The sphere's plasmon needs ε₁ near −3.5 and a small ε₂."]}, "run_times": {"this_property": ["r²SCAN single point with independent-particle optics (12 atoms, 144 k-points, 208 bands, k·p interpolation between the k-points): 2.8 min on 4 vCPUs (AMD EPYC)."]}}